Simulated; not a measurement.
{"formula": "Ba2LuTaO6", "space_group": "Fm-3m", "property": "vacancy", "of": {"defect": "O vacancy", "charge": 0}, "method": {"name": "r²SCAN supercell, relaxed in a fixed cell", "program": "dft", "known_error": "In 25 pure metals the vacancy's energy was 0.3 eV from the measured one on average and up to 1.1 eV off, and O's in twelve oxides 0.8 eV and up to 1.9; no alloy or metallic compound was checked, and of magnetic compounds only two oxides, whose O vacancies were 0.3 and 0.9 eV too high."}, "notes": ["It is in a supercell of 60 atoms that repeats every 10.3 Å.", "In the compound the chemical potential of O is at most its element's, and wherever it is lower, the vacancy costs less by as much.", "Only the neutral defect was calculated, though in a crystal with a gap a charged one may cost less.", "The values leave out spin–orbit coupling.", "The remaining notes are on the crystal's structure and ground state.", "In a wide-gap oxide of Ti, V, Nb, Ta, Mo or W, the gap in r²SCAN is typically 0 to 15% below the measured edge of absorption, by our tests.", "With spin–orbit coupling a gap in r²SCAN is usually too narrow, so it needn't be nearer the real one than the gap without."], "values": {"formation_energy_with_its_atom_put_in_its_element_eV": 6.93, "the_same_with_no_atom_moved_eV": 6.98, "element_as": "O₂ molecules", "change_of_net_moment_muB": 0.0}, "structure": {"cell": {"a": 8.385}, "sites": [["Ba", "8c", 0.25, 0.25, 0.25], ["Lu", "4a", 0, 0, 0], ["Ta", "4b", 0.5, 0.5, 0.5], ["O", "24e", 0.2621, 0, 0]], "relaxed_in": "r²SCAN", "starting_structure": "a calculated one from the Materials Project"}, "ground_state": {"method": "r²SCAN", "program": "dft", "energy_above_hull_meV_per_atom": 0, "magnetic_order": "none"}, "notes_on_the_results": {"notes": ["Relaxing moves the nearest atoms: 1 Ta by under 0.01 Å; 1 Lu by 0.02 Å inwards.", "The crystal's gap in r²SCAN is 3.96 eV, and the vacancy leaves 2.0 electrons in it, about 3.1 eV above the valence band.", "A learned potential (PET-OMat) gave DFT its first guess, and found no other low minimum by pushing the atoms around this vacancy."]}, "run_times": {"this_property": ["The learned potential PET-OMat, relaxations of a supercell with a vacancy (59 atoms, 1 defect position): 26 s on 16 vCPUs (AMD EPYC).", "r²SCAN relaxation in a fixed cell, 2 runs (8 k-points): 40 s (59 atoms, 7 steps) and 42 s (60 atoms, 5 steps) on 16 vCPUs (Intel Xeon).", "r²SCAN single point, 3 runs (59 atoms): from 32 s (8 k-points, spin-polarised) to 65 s (3×3×3 k-mesh) on 16 vCPUs (Intel Xeon), summing to 2.4 min.", "r²SCAN single point, 3 runs: from 13 s (10 atoms, 48 k-points) to 40 s (59 atoms, 8 k-points) on 4 vCPUs (Intel Xeon), summing to 76 s.", "Together these used 71 vCPU-minutes.", "Its runs, timed or not, include those on the perfect crystal, but not any shared ones behind its element's energy."]}}